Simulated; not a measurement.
{"formula": "CsMnO4", "space_group": "Pnma", "property": "lattice thermal conductivity", "of": {"temperature_K": 600}, "method": {"name": "the phonons' Boltzmann equation with three-phonon, four-phonon and isotope scattering, and wave-like tunnelling between branches, on forces from r²SCAN", "program": "The DFT code, phono3py 4.13 and FourPhonon 1.3, with our own scripts for the force constants", "known_error": "In our tests near 300 K, some in PBEsol, crystals that were too anharmonic for this method or had imaginary modes came out at 0.3 to 4 times the measured value."}, "notes": ["An element's sites are numbered in the order in which the structure lists them.", "Wavevectors q are in the reciprocal axes of the conventional cell.", "The remaining notes are on the crystal's structure and ground state.", "The gap in r²SCAN is typically 20 to 30% too narrow, by our tests."], "caution": "Some of these results are doubtful; see the notes after them.", "values": {"conductivity_W_per_m_K": null}, "structure": {"cell": {"a": 10.042, "b": 5.742, "c": 7.973}, "sites": [["Cs", "4c", 0.1954, 0.25, 0.1483], ["Mn", "4c", 0.04, 0.25, 0.7103], ["O", "4c", 0.126, 0.25, 0.5424], ["O", "4c", 0.3846, 0.25, 0.8312], ["O", "8d", 0.0751, 0.0238, 0.8184]], "relaxed_in": "r²SCAN", "starting_structure": "a measured one from the Crystallography Open Database"}, "ground_state": {"method": "r²SCAN", "program": "dft", "energy_above_hull_meV_per_atom": 0, "magnetic_order": "none"}, "notes_on_the_results": {"notes": ["The conductivity isn't settled, since at 600 K the calculated widths of its phonons are on average 61.3% of their frequencies, counting none as over 100%, and we trust this perturbation theory only up to 8%. Without four-phonon scattering, whose calculated rates are unsure once they are so high, the mean width would be 13.0%. The fitted force constants give no imaginary phonon.", "The solution itself came to 1.47 W/(m K), as a mean over directions. That and the figures below may be far off, and count as no values. In our tests, crystals that were too anharmonic mostly came out at 0.4 to 0.9 times their measured conductivities, but CuI at 4 times. The force constants were fitted to the forces in 58 randomly displaced supercells, with Born charges found by perturbation theory with r²SCAN.", "By direction, the solution came to 1.66 W/(m K) along a, 1.33 along b and 1.42 along c.", "The heat capacity is 1.94 MJ/(m³ K). In displacements as large as classical thermal motion's, the cubic forces are 21% of the harmonic ones. The strongest bonds set that figure, which says little of a loosely held atom. Over all the modes, most of which carry little heat, the phonons' widths are on average 61.3% of their frequencies, and would be 13.0% without four-phonon scattering. Four-phonon collisions make 79% of the scattering of those that carry the heat.", "Half of the heat is carried by phonons below 23 cm⁻¹, and nine tenths below 373, in a spectrum that reaches 1016 and whose widest gap runs from 434 to 934. Half is carried by free paths of over 0.17 nm, in modes that hold 0.91% of the heat capacity. Half is carried by phonons that are faster than 1.1 km/s, and half by those that live longer than 0.21 ps. These medians follow whichever modes still carry the heat, so more scattering can raise them.", "By frequency, in steps of 50 cm⁻¹ from zero, the shares of the heat are 74, 13, 2, 0, 0, 0, 0, 3 and 5%, with 4% above 450. By branch, counted from the lowest at each wavevector, the first 6 carry 31, 21, 6, 5, 3 and 2%, and the other 66 together 31%.", "These are the 8 modes with the largest shares of the heat on this mesh of 225 wavevectors, each with its number of equivalent wavevectors, its frequency, speed and lifetime, and their joint share: branch 1 at q = (1/5, 1/9, 1/5), ×8, 15 cm⁻¹, 1.2 km/s, 0.79 ps, 5.4%; branch 1 at q = (0, 1/9, 1/5), ×4, 16 cm⁻¹, 1.4 km/s, 0.64 ps, 3.4%; branch 2 at q = (1/5, 0, 0), ×2, 11 cm⁻¹, 1.6 km/s, 1.0 ps, 3.2%; branch 1 at q = (1/5, 0, 1/5), ×4, 13 cm⁻¹, 1.3 km/s, 0.67 ps, 3.2%; branch 2 at q = (1/5, 0, 1/5), ×4, 16 cm⁻¹, 1.5 km/s, 0.53 ps, 3.0%; branch 1 at q = (0, 0, 1/5), ×2, 8 cm⁻¹, 0.92 km/s, 1.9 ps, 2.8%; branch 1 at q = (0, 1/9, 0), ×2, 6 cm⁻¹, 0.98 km/s, 2.1 ps, 2.5%; branch 2 at q = (0, 1/9, 0), ×2, 11 cm⁻¹, 1.6 km/s, 0.76 ps, 2.5%. The modes nearest Γ also stand for the longer waves that the mesh misses, so their shares, and those of the lowest frequencies, depend on the mesh. The four-phonon rates are sampled at random, so the lifetime and share of a mode that is scattered mostly that way can be far off.", "It would be 7% higher without four-phonon scattering, the same with one isotope of each element, and the same by relaxation times. Tunnelling between modes gives 99% of it, or 1.5 W/(m K), which is left out of the shares of the heat above. In grains of 100 nm, whose walls scatter every phonon, it is 1.47 W/(m K), or 100% as much. That includes 1.5 W/(m K) of tunnelling, which was calculated again with the walls' scattering added to the modes' widths. Of the heat in those grains, tunnelling aside, half is carried below 23 cm⁻¹ and nine tenths below 373, and the lowest three branches carry 59%. With tunnelling, the conductivity within such a grain is 1.66 W/(m K) along a, 1.33 along b and 1.42 along c. Tunnelling isn't calculated again for the mean values without four-phonon scattering and with one isotope of each element, but is held at 1.5 W/(m K).", "By the fitted force constants, the lowest optical mode at Γ is 22 cm⁻¹, with 51% of its kinetic energy on O (28% on O1 and 21% on O2), 27% on Cs and 22% on Mn; and the lowest mode of the waves that double the cell, at q = (0, 0, 1/2), is 20 cm⁻¹, moving the atoms mostly along b, with 49% of its kinetic energy on Cs, 29% on O (12% on O3) and 22% on Mn. Under 40 cm⁻¹ the fit can be off by tens of cm⁻¹, and can hide a weak instability. A mode can be low because its atoms are heavy, so these shares needn't show which atom is held most loosely.", "At 600 K its phonons are strongly damped. Heat then also shifts their frequencies, which is left out, and can change the value by a third or more. The widths and the four-phonon share may be too high, and the conductivity too low, since the crystal has stiff bonds, with phonons up to 1016 cm⁻¹, and where such bonds swing, as in a molecular ion, this method can overstate four-phonon scattering.", "A separate calculation of its harmonic spectrum, by frozen waves, found no imaginary mode at its own wavevectors."]}, "run_times": {"this_property": ["Drawing of randomly displaced supercells: 2 s on 4 vCPUs (Intel Xeon).", "r²SCAN single point, 62 runs: from 9 s (72 atoms, 4 k-points) to 40 s (120 atoms, 6 k-points) on 16 vCPUs (AMD EPYC), summing to 20 min.", "r²SCAN DFPT permittivity and Born charges with their ground state (24 atoms, 36 k-points, further k-points of its own for the field's response): 27 s on 16 vCPUs (AMD EPYC).", "phono3py and FourPhonon, phonon Boltzmann transport with three-phonon scattering and randomly sampled four-phonon processes, after a fit of force constants to given forces (24 atoms, 225 three-phonon q-points): 4.3 min on 16 vCPUs (AMD EPYC).", "Together these used 6.6 vCPU-hours."]}}